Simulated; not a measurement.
{"formula": "Na4PaO5", "space_group": "I4/m", "property": "relaxed structure and formation energy", "method": {"name": "r²SCAN", "program": "dft", "known_error": "On compounds of Pa to Cm in our tests, with or without rVV10, it missed over 50 measured formation enthalpies by 0.07 to 0.08 eV per atom and 147 volumes by 2.2% on average. Its competing phases and elements may have used any of our builds. Put on one zero, their energies agreed within 0.13 meV per atom in nine of ten, but about one magnetic run in fifty ended in another state."}, "notes": ["A learned potential took the relaxation's first steps, and DFT finished it. No distortion of lower symmetry was looked for, except any that an order of spins or orbitals brings, so the crystal may be unstable against one.", "The values with spin–orbit coupling rest on a further run, with no atom moved and the spins started along c. All the others leave it out. With Pa to Cm we haven't tested the coupling's effect on the formation energy against measurement, and it can differ much between functionals and between programs.", "The hull is built from a list of measured and predicted phases of these elements, in the same method. Most of those were relaxed by a learned potential and then loosely by DFT, which in a few left the potential's cell as it was.", "In our tests the cohesive energies of Th to Cm missed by up to 1 eV per atom.", "The states at the Fermi level are averaged over about 0.1 eV.", "A label such as O1 counts that element's sites, in the structure's order.", "The formation energy is relative to bcc Na, tetragonal Pa and O₂ molecules.", "Our list of phases has no other structure of this formula, so none was compared.", "Few compounds of Pa have been made, so a missing competing phase is likelier than usual.", "Protactinium has no stable isotope, so this crystal is radioactive.", "Without a U, r²SCAN can turn an insulating oxide or halide with moments into a metal.", "r²SCAN can give a metal moments that are too large, or that the real one lacks, and can choose the wrong order."], "caution": "Some of these results are doubtful; see the notes after them.", "values": {"formation_energy_eV_per_atom": -2.386, "energy_above_hull_meV_per_atom": 40, "cohesive_energy_eV_per_atom": 4.87, "band_gap_eV": 0.0, "states_at_fermi_level_per_eV_per_atom": 0.51, "unenhanced_sommerfeld_coefficient_mJ_per_K2_per_mol_of_atoms": 1.2, "density_g_per_cm3": 5.05, "volume_Å3_per_atom": 13.25, "magnetic_order": "ferromagnetic", "kind_of_order_is_decided_in_this_method": true, "net_moment_μB_per_formula_unit": 1.0, "formation_energy_with_spin_orbit_eV_per_atom": -2.422, "band_gap_with_spin_orbit_eV": 0.0, "states_at_fermi_level_with_spin_orbit_per_eV_per_atom": 0.24, "dimensions_of_bonding": 3, "is_polar": false, "nearest_neighbours_Å": {"Pa–O": 2.09, "Na–O": 2.34}, "neighbours": {"Na": "6 O at 2.34 to 2.61 Å [NaO₆ octahedron, uneven bonds, angles 75 to 98°]", "Pa": "6 O (4 at 2.09 and 2 at 2.34 Å) [PaO₆ octahedron, uneven bonds]", "O1": "2 Pa at 2.34 Å and 4 Na at 2.41 Å", "O2": "1 Pa at 2.09 Å and 5 Na at 2.34 to 2.61 Å"}, "shortest_distances_of_other_pairs_Å": {"Na–Na": 3.24, "Na–Pa": 3.36}, "lowest_mixture_of_other_formulas": [{"formula": "Na3PaO4", "space_group": "Fmmm", "share_of_atoms": 0.533, "formation_energy_eV_per_atom": -2.733, "structure_is_by_analogy": true}, {"formula": "Na5PaO5", "space_group": "C2/m", "share_of_atoms": 0.367, "formation_energy_eV_per_atom": -2.406, "structure_is_from": "Alexandria"}, {"formula": "NaO2", "space_group": "Pnnm", "share_of_atoms": 0.1, "formation_energy_eV_per_atom": -0.856, "structure_is_from": "the Materials Project"}], "energy_above_that_mixture_meV_per_atom": 40}, "structure": {"cell": {"a": 7.523, "c": 4.681}, "sites": [["Na", "8h", 0.1939, 0.4066, 0], ["Pa", "2a", 0, 0, 0], ["O", "2b", 0, 0, 0.5], ["O", "8h", 0.0829, 0.7349, 0]], "relaxed_in": "r²SCAN", "before_relaxation": {"source": "a calculated one from the Alexandria database", "space_group": "I4/m", "cell": {"a": 7.692, "c": 4.708}, "sites": [["Na", "8h", 0.1951, 0.4021, 0], ["Pa", "2a", 0, 0, 0], ["O", "2b", 0, 0, 0.5], ["O", "8h", 0.0794, 0.7383, 0]]}}, "notes_on_the_results": {"notes": ["Through its 6 O, Na shares edges with 9 Na and 3 Pa, and corners with 5 Na (Na–O–Na 165 to 180°) and 1 Pa. Through its 6 O, Pa shares edges with 12 Na, and corners with 4 Na and 2 Pa (Pa–O–Pa 180°).", "The relaxed crystal is itself among the listed phases, one built by analogy with a form of Na₄UO₅.", "Spin–orbit coupling's change in the states at the Fermi level is so large that it may come from a sharp peak in the density of states, and is then unreliable."]}, "run_times": {"relaxation_and_ground_state": ["The learned potential PET-MAD, first guess at the structure, which DFT may not use (10 atoms): 7 s on 4 vCPUs (AMD EPYC).", "r²SCAN single point, 7 runs: from 8 s (10 atoms, 81 k-points, spin-polarised) to 36 s (10 atoms, 160 k-points, spin-polarised, light settings) on 4 vCPUs (Intel Xeon), summing to 2.3 min.", "r²SCAN single point, 3 runs (spin-polarised): from 14 s (20 atoms, 80 k-points, light settings) to 22 s (20 atoms, 384 k-points) on 16 vCPUs (Intel Xeon), summing to 54 s.", "r²SCAN relaxation (10 atoms, 320 k-points, spin-polarised, 6 steps): 16 s on 16 vCPUs (Intel Xeon).", "r²SCAN single point with band energies, 2 runs (10 atoms, 768 k-points, spin-polarised): 14 s (bands at 32 k-points) and 43 s (bands at 282 k-points) on 16 vCPUs (Intel Xeon).", "r²SCAN single point with density of states (10 atoms, 192 k-points, 1,536-point k-mesh for the density of states, spin-polarised): 20 s on 16 vCPUs (Intel Xeon).", "r²SCAN+SOC single point with density of states (10 atoms, 192 k-points, 1,536-point k-mesh for the density of states): 42 s on 16 vCPUs (Intel Xeon).", "Together these used 60 vCPU-minutes."]}}